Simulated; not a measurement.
{"formula": "Pd2GaBi", "space_group": "Pmmn", "property": "orbital make-up of the electronic states", "method": {"name": "r²SCAN, with Löwdin's projections of the states", "program": "our DFT code", "known_error": "In our tests on 61 crystals, our DFT code and VASP agreed within 0.05 eV on a centre and 1 point on a share nine times in ten, but another choice of orbitals often changes a share by 10 to 60% of itself, and typically moves a centre by 0.1 eV, or by 0.3 for an early metal's d and 0.7 for a metal's p."}, "notes": ["Our DFT code projects the states on free atoms' orbitals, made orthogonal by Löwdin's method, and our own script averages over energy, so counts and shares are approximate.", "A shell's centre is the mean energy of the middle 80% of its filled states, over all its element's atoms, and its marks are the means around their 10% and 90% points. Its count includes its share of the bonds, so a formally empty shell has one too.", "Energies are from the Fermi level, and states are counted down to −12 eV, or −17 for Ga 4s, Ga 4p, Bi 6s and Bi 6p. A shell may have gaps between its marks, so its centre is a mean and needn't be a level. Weight in a distant band can pull a mark far out, and the centre too.", "Densities of states are of both spins, and are converged to about 5%, except beside narrow peaks and in dips. Those at the Fermi level are averaged over about 0.1 eV, so beside a steep edge they take in its tail.", "The rest of the states lies in shells that aren't named, such as most elements' outer s, or in no orbital, as between the atoms. Most metals' empty p shells aren't projected on, so their neighbours' counts and shares take in part of that weight.", "These states are calculated without spin–orbit coupling, which would split Bi 6p."], "values": {"filled_shells": {"Pd 4d": {"electrons_per_atom": 9.3, "centre_eV": -3.39, "lower_mark_eV": -4.9, "upper_mark_eV": -2.0}, "Ga 4s": {"electrons_per_atom": 1.3, "centre_eV": -6.77, "lower_mark_eV": -8.1, "upper_mark_eV": -1.8}, "Ga 4p": {"electrons_per_atom": 1.9, "centre_eV": -3.49, "lower_mark_eV": -7.1, "upper_mark_eV": -0.6}, "Bi 6s": {"electrons_per_atom": 1.8, "centre_eV": -10.91, "lower_mark_eV": -12.3, "upper_mark_eV": -3.7}, "Bi 6p": {"electrons_per_atom": 3.0, "centre_eV": -3.27, "lower_mark_eV": -5.8, "upper_mark_eV": -0.6}}, "states_at_the_fermi_level_per_eV_per_atom": 0.38, "mean_states_per_eV_per_atom_in_ranges_from_the_fermi_level": {"−1.5 to 0 eV": 0.4, "−0.3 to 0 eV": 0.39, "0 to 0.3 eV": 0.4, "0 to 1.5 eV": 0.35}, "shares_at_the_fermi_level_percent": {"Bi 6p": 32, "Pd 4d": 28, "Ga 4p": 23, "Ga 4s": 6, "Bi 6s": 4, "the rest": 7}, "states_at_the_fermi_level_per_eV_per_atom_of_its_element": {"Pd 4d": 0.21, "Ga 4s": 0.089, "Ga 4p": 0.35, "Bi 6s": 0.06, "Bi 6p": 0.48}}, "structure": {"origin_choice": 2, "cell": {"a": 4.095, "b": 5.777, "c": 6.518}, "sites": [["Pd", "4e", 0.25, 0.5046, 0.1961], ["Ga", "2a", 0.25, 0.25, 0.8831], ["Bi", "2b", 0.25, 0.75, 0.5917]], "relaxed_in": "r²SCAN", "starting_structure": "a calculated one from the Alexandria database"}, "ground_state": {"method": "r²SCAN", "program": "our DFT code", "energy_above_hull_meV_per_atom": 69, "magnetic_order": "none"}, "notes_on_the_results": {"notes": ["Within 1.5 eV of the Fermi level the density of states, per eV and atom and averaged over about 0.1 eV, is highest (0.48) at −0.85 eV. Within 1.5 eV of the Fermi level it is lowest (0.30) at +0.65 eV."]}, "run_times": {"this_property": ["Our DFT code, r²SCAN single point with density of states (8 atoms, 324 k-points, 1,920-point k-mesh for the density of states): 26 s on 16 vCPUs (AMD EPYC)."]}}